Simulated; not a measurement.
{"formula": "ErRhSn", "space_group": "P-62m", "property": "surface energy and work function", "of": {"face": "(1 1 -2 1)", "terminations": ["2 Rh, with 2 Er at 0.26 Å beneath it as cut", "Rh, with Sn at 0.08 Å beneath it as cut"]}, "method": {"name": "r²SCAN on a slab", "program": "our DFT code", "known_error": "In our r²SCAN tests, work functions were 0.2 eV too low on average and up to 0.7 (37 faces of 16 crystals), and five elements' mean surface energies within 21% of measurement; compounds' are untested."}, "notes": ["The surface stress is rough: in our test on one face of a metal, it went from 0.8 to 1.9 N/m with the mesh and the thickness.", "The slab's two sides differ, so its energy and stress are their means, and any pair of numbers is in the order of the terminations.", "The slab is bare and stoichiometric. A learned potential (PET-OMat) chose its cut and starting positions, from which r²SCAN relaxed it, with its middle held. A reconstruction may have been missed, and no other thickness was tried.", "The values leave out spin–orbit coupling.", "The remaining notes are on the crystal's structure and ground state.", "Er is calculated as trivalent, with its 4f electrons held in the core, so their moment and levels are left out. Its PAW file is pslibrary's, regenerated with an added f projector that was set by agreement with VASP.", "The ground state's values with spin–orbit coupling are our DFT code's without it, plus the changes that VASP finds in r²SCAN, since our DFT code can't add it with our PAW files that hold 4f electrons in the core."], "caution": "The crystal's structure or ground state is in some doubt; see the notes after the results.", "values": {"mean_surface_energy_J_per_m2": 1.23, "work_function_eV": [3.87, 4.26], "mean_tensile_surface_stress_averaged_over_directions_N_per_m": 1.7, "outer_atoms_move_out_from_slab_middle_A": [{"Rh": -0.28}, {"Rh": -0.17}]}, "structure": {"cell": {"a": 7.556, "c": 3.713}, "sites": [["Er", "3f", 0.4034, 0, 0], ["Rh", "1a", 0, 0, 0], ["Rh", "2d", "1/3", "2/3", 0.5], ["Sn", "3g", 0.7347, 0, 0.5]], "relaxed_in": "r²SCAN", "starting_structure": "a measured one from the Crystallography Open Database", "slab": {"atoms": 36, "thickness_A": 10.6, "surface_cell": {"a": 8.42, "b": 8.42, "gamma": 102.0}}}, "ground_state": {"method": "r²SCAN", "program": "our DFT code", "energy_above_hull_meV_per_atom": 0, "magnetic_order_without_4f_moments": "none"}, "notes_on_the_results": {"notes": ["The cut breaks 13.0 Er–Sn (3.12 to 3.26 Å), 10.1 Er–Rh (2.96 to 3.05 Å) and 7.2 Rh–Sn (2.73 to 2.81 Å) bonds per nm², for the two new faces together.", "The remaining notes are on the crystal's structure and ground state.", "Learned potentials relaxed some other structures of this formula and put them higher, and DFT didn't calculate them, so one may still be lower."]}, "run_times": {"this_property": ["The learned potential PET-OMat, first guess at the structure, which DFT may not use (9 atoms): 9 s on 4 vCPUs (AMD EPYC).", "The learned potential PET-OMat, screening and relaxations of candidate slabs, 3 runs (at most 112 atoms): from 43 s (1 face) to 5.2 min (10 faces) on 16 vCPUs (AMD EPYC), summing to 7.1 min.", "Our DFT code, r²SCAN relaxation in a fixed cell, 5 runs (cell with vacuum): from 43 s (18 atoms, 50 k-points, 5 steps) to 93 s (36 atoms, 30 k-points, 6 steps) on 16 vCPUs (AMD EPYC), summing to 5.4 min.", "Our DFT code, r²SCAN single point, 6 runs: from 34 s (18 atoms, 120 k-points, cell with vacuum) to 80 s (36 atoms, 60 k-points, cell with vacuum) on 16 vCPUs (AMD EPYC), summing to 5.7 min.", "Our DFT code, r²SCAN single point, 3 runs (9 atoms): from 1.7 min (1,200 k-points) to 1.9 min (1,350 k-points) on 4 vCPUs (AMD EPYC), summing to 5.4 min.", "Together these used 5.2 vCPU-hours.", "These runs were for 5 cuts of its faces together."]}}